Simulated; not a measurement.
{"formula": "Sr2Mn3(HPO4)2(PO4)2", "space_group": "P2_1/c", "property": "altermagnetism and spin splitting", "method": {"name": "r²SCAN+U (U = 1.7 eV on Mn)", "program": "dft", "known_error": "Its classing of a given order agreed with a second analysis for all 137 antiferromagnets in our tests, and r²SCAN overstated the largest splitting by 40% in the one metal that we set against photoemission (Yang et al., arXiv:2405.12575)."}, "notes": ["These values belong to the calculated collinear order, which may well not be the real one, and another order would have others.", "The remaining notes are on the crystal's structure and ground state.", "In our tests on oxides of divalent Mn or Ni, the gap in r²SCAN with a U was mostly too narrow, by up to 1.8 eV.", "r²SCAN+U can choose the wrong magnetic order, or give one to a crystal that really has none."], "caution": "Some of these results are doubtful; see the notes after them.", "structure": {"cell": {"a": 7.86, "b": 8.758, "c": 9.655, "beta": 101.67}, "sites": [["Sr", "4e", 0.4265, 0.0231, 0.2662], ["Mn", "2a", 0, 0, 0], ["Mn", "4e", 0.106, 0.6437, 0.0952], ["H", "4e", 0.3954, 0.1575, 0.9285], ["P", "4e", 0.144, 0.2029, 0.7305], ["P", "4e", 0.3503, 0.7155, 0.438], ["O", "4e", 0.0601, 0.1799, 0.8601], ["O", "4e", 0.063, 0.0945, 0.6091], ["O", "4e", 0.1205, 0.1293, 0.1849], ["O", "4e", 0.2427, 0.6246, 0.5244], ["O", "4e", 0.299, 0.6965, 0.2783], ["O", "4e", 0.3419, 0.1715, 0.7746], ["O", "4e", 0.3513, 0.6167, 0.9855], ["O", "4e", 0.4563, 0.1547, 0.0331]], "relaxed_in": "r²SCAN+U (U = 1.7 eV on Mn)", "starting_structure": "a measured one from the Crystallography Open Database"}, "values": {"is_altermagnet": true, "largest_spin_moment_within_a_sphere_μB": 4.29, "wave_type": "d", "mean_splitting_in_the_top_1_eV_of_filled_states_eV": 0.007, "mean_splitting_in_the_bottom_1_eV_of_empty_states_eV": 0.007, "largest_splitting_in_those_filled_states_eV": 0.056, "is_clearly_below_other_sorts_of_order": false, "best_other_order_less_best_altermagnet_meV_per_magnetic_atom": 0.0}, "ground_state": {"method": "r²SCAN+U", "program": "dft", "energy_above_hull_meV_per_atom": 0, "magnetic_order": "antiferromagnetic"}, "notes_on_the_results": {"notes": ["In the calculated order, spins are opposed in all of the Mn1–Mn2 pairs at 3.31 Å and in none of the Mn2–Mn2 pairs at 3.35 Å. An element's sites are numbered as they come in the structure. The real crystal's pattern can be another.", "It is an altermagnet, of d-wave type. No translation or inversion takes one spin's atoms to the other's, but a twofold screw rotation does. So the two spins' bands are split, with a sign that changes across two surfaces through Γ. Of the orders that were searched, the best that isn't an altermagnet lies within 0.5 meV per Mn of it, which is too close to rank. That compares the best order of each sort on the structure and k-points of the search's rougher runs, and so leaves out what each gains by relaxing. The two oppose about the same shares of the near pairs of spins, so a list of orders by those shares may show them as one. An order that alternates from cell to cell is no altermagnet. For each of the 7 distinct ways to double the cell, the one that is most like this order was also run, with no atom moved from this order's own relaxed structure. The lowest of those, which alternates across the (100) planes, lies within 0.5 meV per Mn of it, which is too close to rank. The energy that is given for the best other order counts the lowest of the doubled cells too.", "The splittings leave out spin–orbit coupling, and are between each band and the same band of the other spin at its k-point. A mean splitting is over a mesh of 251 k-points that is skewed to keep off the planes where symmetry allows no splitting. The largest splitting found in the top 1 eV of the filled states is 0.056 eV, between −0.86 and −0.81 eV from the valence top, at a point near k = (0.2, 0.33, −0.2). Bands are paired in order of energy, which understates a splitting where they cross. Here k is in the reciprocal axes of the conventional cell.", "The remaining notes are on the crystal's structure and ground state.", "In rougher runs, whose k-points may differ, another magnetic order lies only 2.7 meV per Mn above the one that is given, and has a gap in r²SCAN+U that is about 0.4 eV narrower."]}, "run_times": {"this_property": ["r²SCAN+U single point with band energies (54 atoms, 60 k-points, bands at 125 k-points, spin-polarised): 3.0 min on 16 vCPUs (AMD EPYC).", "r²SCAN+U single point, 8 runs (spin-polarised): from 42 s (54 atoms, 32 k-points) to 2.0 min (108 atoms, 16 k-points) on 16 vCPUs (AMD EPYC), summing to 11 min.", "Together these used 3.8 vCPU-hours."]}}